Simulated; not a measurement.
{"formula": "SrEuCl4", "space_group": "P4/mmm", "property": "electric field gradients and quadrupole couplings", "method": {"name": "r²SCAN+rVV10", "program": "dft", "known_error": "In our tests on 74 crystals, none a known magnet or with a U, 83 quadrupole couplings lay typically 10% from the measured ones, but small ones can be far off, and in four salts with nearly degenerate d orbitals Fe's Mössbauer splittings were mostly 1.6 to 3 times too large."}, "notes": ["The gradients are for atoms at rest. Vzz is the tensor's principal value of largest size. A coupling is the size of eQVzz/h, for the isotope's tabulated quadrupole moment Q (Stone, IAEA, INDC(NDS)-0833, 2021).", "Spin–orbit coupling is left out, which can move the gradients at and beside Eu. In our tests it moved some heavy elements' by next to nothing, and Bi's in Bi₂Se₃ by over half.", "We haven't compared a gradient at Eu with measurement, so the known error doesn't cover it.", "The gradients are those of the magnetic state, whose order, uneven filling of the orbitals or slight distortion can give a site a gradient or an asymmetry that the structure's symmetry forbids. Where it makes a site's atoms differ, the largest is given. An NQR line leaves out the hyperfine field of that order, which would split it.", "The remaining notes are on the crystal's structure and ground state.", "r²SCAN can make the volume of a compound of divalent Eu 5% too small.", "r²SCAN puts europium's filled 4f states too high, so the real gap may be much wider than r²SCAN's.", "r²SCAN+rVV10 can choose the wrong magnetic order, or give one to a crystal that really has none."], "caution": "Some of these results are doubtful; see the notes after them.", "values": {"sites": {"Sr": {"Vzz_1e21_V_per_m2": -0.1, "asymmetry": 0.0, "isotope": "87Sr", "quadrupole_coupling_size_MHz": 0.737, "highest_NQR_line_MHz": 0.123}, "Eu": {"Vzz_1e21_V_per_m2": 0.187, "asymmetry": 0.0, "isotope": "151Eu", "quadrupole_coupling_size_MHz": 4.08, "highest_NQR_line_MHz": 1.23}, "Cl": {"Vzz_1e21_V_per_m2": -0.27, "asymmetry": 0.92, "Vzz_axis": "at right angles to c", "isotope": "35Cl", "quadrupole_coupling_size_MHz": 0.525, "highest_NQR_line_MHz": 0.297}}}, "structure": {"cell": {"a": 4.895, "c": 6.926}, "sites": [["Sr", "1a", 0, 0, 0], ["Eu", "1d", 0.5, 0.5, 0.5], ["Cl", "4i", 0, 0.5, 0.2514]], "relaxed_in": "r²SCAN+rVV10", "starting_structure": "a calculated one from the Open Quantum Materials Database"}, "ground_state": {"method": "r²SCAN+rVV10", "program": "dft", "energy_above_hull_meV_per_atom": 17, "magnetic_order": "ferromagnetic", "kind_of_order_is_decided_in_this_method": false}, "notes_on_the_results": {"notes": ["By Löwdin's projections, Cl's p orbital along the axis of Vzz holds 1.83 electrons, and the two across it 1.82 each on average. These counts move charge from anions to cations, so they compare only between sites with like neighbours, and to about 0.03 electron. In our tests an imbalance of under 0.2 electron followed the gradient poorly.", "Where the asymmetry is near 1, Vzz's sign and axis say little.", "The remaining notes are on the crystal's structure and ground state.", "The magnetic order is undecided, since the lowest states are too close to rank with confidence.", "The gap depends on the order: in r²SCAN+rVV10 and on the same k-points, another state, with opposed spins and no net moment, has a gap that is 0.12 eV wider."]}, "run_times": {"this_property": ["r²SCAN+rVV10 single point with electric field gradients (6 atoms, 256 k-points, spin-polarised): 38 s on 4 vCPUs (Intel Xeon).", "r²SCAN+rVV10 single point (6 atoms, 256 k-points, spin-polarised): 43 s on 4 vCPUs (Intel Xeon).", "Together these used 5.4 vCPU-minutes."]}}